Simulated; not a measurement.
{"formula": "Y2Ti2O7", "space_group": "Fd-3m", "property": "relaxed structure and ground state", "method": {"name": "r²SCAN", "program": "VASP 6.6.1", "in_general": "The crystal is relaxed with density functional theory in VASP, a plane-wave PAW code, using r²SCAN, a meta-GGA functional, with spin. DFT starts from a learned potential's guess (PET-MAD or PET-OMat) where that lies near the starting structure, and from the starting structure too where the guess goes far. A few collinear magnetic orders are tried wherever a moment survives, and the relaxation keeps the starting symmetry unless such an order lowers it. All this is at 0 K, for perfectly ordered crystals, without zero-point energy, spin–orbit coupling, a Hubbard U or long-range dispersion forces. VASP gives the energies, forces and stresses, and our own optimiser moves the atoms and the cell, with the stress corrected for the finite cutoff."}, "structure": {"origin_choice": 2, "cell": {"a": 10.095}, "sites": [["Y", "16c", 0, 0, 0], ["Ti", "16d", 0.5, 0.5, 0.5], ["O", "8a", 0.125, 0.125, 0.125], ["O", "48f", 0.4205, 0.125, 0.125]], "relaxed_in": "r²SCAN", "starting_structure": "a measured one from the Crystallography Open Database", "before_relaxation": {"space_group": "Fd-3m", "origin_choice": 2, "cell": {"a": 10.099}, "sites": [["Y", "16c", 0, 0, 0], ["Ti", "16d", 0.5, 0.5, 0.5], ["O", "8a", 0.125, 0.125, 0.125], ["O", "48f", 0.4247, 0.125, 0.125]]}}, "values": {"volume_Å3_per_atom": 11.69, "density_g_per_cm3": 4.98, "formation_energy_eV_per_atom": -3.658, "cohesive_energy_eV_per_atom": 7.04, "band_gap_eV": 3.28, "least_direct_gap_eV": 3.31, "magnetic_order": "none"}, "measured": ["Measured at 293 K: a = 10.099 Å (Chtoun et al., European Journal of Solid State and Inorganic Chemistry 34, 553, 1997; COD 4030878). The relaxed volume is 0.1% smaller. In the measured cell, the relaxed fractional coordinates put every atom within 0.05 Å of its measured place."], "notes_on_the_results": {"notes": ["Relaxed Y₂Ti₂O₇: space group Fd-3m, 22 atoms in the primitive cell, 11.69 Å³ per atom, 4.98 g/cm³", "Neighbours: Y has 8 O (2 at 2.19 and 6 at 2.48 Å, the nearest two 180° apart). Ti has 6 O at 1.96 Å [TiO₆ octahedron, angles 84 to 96°]. O1 has 4 Y at 2.19 Å. O2 has 2 Ti at 1.96 Å (132° apart) and 2 Y at 2.48 Å. The shortest Y–Y distance is 3.57 Å, Y–Ti 3.57 Å and Ti–Ti 3.57 Å.", "Formation energy: −3.658 eV per atom, from hcp Y (space group P6_3/mmc, ferromagnetic in r²SCAN, unlike the real metal; the moments lower it by about 40 meV per atom), ω-Ti (space group P6/mmm, lower in r²SCAN than its usual form) and O₂ molecules.", "Magnetism: no moments survive from a start with parallel spins.", "Band gap (r²SCAN): 3.28 eV, indirect, from X to Γ. The least direct gap is 3.31 eV, at Γ."]}, "run_times": {"this_calculation": ["VASP, r²SCAN single point, 2 runs (22 atoms): 4.3 min (3×3×3 k-mesh, spin-polarised, light settings) and 4.9 min (5×5×5 k-mesh) on 4 vCPUs (AMD EPYC).", "The learned potential PET-OMat, finite-difference Hessian to precondition DFT's relaxation (22 atoms): 9 s on 4 vCPUs (AMD EPYC).", "VASP, r²SCAN relaxation (22 atoms, 3×3×3 k-mesh, 2 steps): 5.3 min on 4 vCPUs (AMD EPYC).", "VASP, r²SCAN single point with band energies (22 atoms, 4×4×4 k-mesh, bands at 25 k-points): 13 min on 4 vCPUs (AMD EPYC).", "Together these used 1.8 vCPU-hours."]}}